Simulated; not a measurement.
{"formula": "CaCrP2O7", "space_group": "P-1", "property": "thermal expansion", "method": {"name": "the quasi-harmonic approximation to first order (Grüneisen's relation), by finite displacements in r²SCAN+U", "program": "The DFT code for the forces and stresses, with our own scripts for the phonons and their sums", "known_error": "In our test of r²SCAN on 31 insulators without moments, mostly simple and all bonded in three dimensions, the mean coefficient near 300 K was typically 9% from the measured one, and nine in ten were within 20%, while the seven whose axes were compared, all uniaxial, were typically 1 × 10⁻⁶/K off along an axis and 4 at worst, which a crystal that expands more may exceed."}, "notes": ["The phonons are frozen waves at 4 special wavevectors, in supercells of up to 44 atoms, with the crystal pulled and pushed by up to 0.8%.", "The modes and the stiffness are kept as at 0 K, so above 300 K a real crystal's coefficient usually rises further than these do.", "The full quasi-harmonic approximation, which lets the crystal soften as it swells, tends to overshoot in insulators. Here the full approximation takes each frequency as a straight line in the strain. In our test on seven cubic crystals, a fifth to a third of its rise over the first-order value came from that simplification.", "The listed modes are at the volume of 0 K, and their Grüneisen parameters are for pressure from all sides. A single mode's is less sure than a group's, above all at a low frequency.", "Left out are defects, melting and other changes of phase, and any anharmonicity beyond the modes' shift with strain.", "The spins are held in their order of 0 K at every temperature, so the change of volume as that order is lost, as in Invar, is left out too, as is their heat capacity.", "Heat's excitation of an ion's low-lying d or f levels isn't calculated, so where such levels are unequally filled the axes can be far off.", "A mean coefficient is over the directions, and at one temperature unless a range is named. The bulk moduli are Reuss's bound. Those at 0 and 300 K are the static lattice's at those temperatures' volumes, so they have only the softening that comes from swelling. The modes are grouped by frequency, and their Grüneisen parameters are weighted by heat capacity. Those, the thermal pressures and any compliances are at the volume of 0 K with zero-point motion, and the mean coefficient is the thermal pressure over three times the modulus there.", "Wavevectors q are in the reciprocal axes of the conventional cell.", "The remaining notes are on the crystal's structure and ground state.", "In our tests on oxides, the gap in r²SCAN with a U missed measured ones by 0.5 eV on average, and was about as often too wide as too narrow.", "r²SCAN+U can choose the wrong magnetic order, or give one to a crystal that really has none."], "caution": "Some of these results are doubtful; see the notes after them.", "structure": {"cell": {"a": 6.398, "b": 6.45, "c": 7.052, "alpha": 67.43, "beta": 84.96, "gamma": 82.29}, "sites": [["Ca", "2i", 0.151, 0.226, 0.353], ["Cr", "2i", 0.333, 0.3988, 0.7388], ["P", "2i", 0.1611, 0.7359, 0.2377], ["P", "2i", 0.3638, 0.8656, 0.8227], ["O", "2i", 0.0136, 0.4004, 0.7714], ["O", "2i", 0.0908, 0.8848, 0.3562], ["O", "2i", 0.2211, 0.8999, 0.0118], ["O", "2i", 0.2524, 0.7138, 0.7544], ["O", "2i", 0.3516, 0.5625, 0.3227], ["O", "2i", 0.357, 0.109, 0.6641], ["O", "2i", 0.4169, 0.2329, 0.1031]], "relaxed_in": "r²SCAN+U (U = 1 eV on Cr)", "starting_structure": "a calculated one from the Materials Project"}, "values": {"mean_linear_expansion_at_300_K_1e-6_per_K": 9.7, "expansion_by_axis_at_300_K_1e-6_per_K": {"a": 9.7, "b": 3.0, "c": 16.5}, "principal_expansions_at_300_K_1e-6_per_K": [2.2, 3.0, 24], "mean_linear_expansion_by_temperature_1e-6_per_K": {"100 K": 5.7, "200 K": 8.5, "300 K": 9.7, "400 K": 10.3, "500 K": 10.7, "700 K": 11.2, "1000 K": 11.5, "1300 K": null}, "mean_linear_expansion_from_300_to_1000_K_1e-6_per_K": 10.9, "fully_quasi_harmonic_expansion_at_300_K_1e-6_per_K": 10.5, "mean_gruneisen_parameter_at_300_K": 0.85, "mean_frequency_by_third_of_the_modes_cm-1": {"lowest": 158, "middle": 388, "highest": 907}, "gruneisen_parameter_by_third_of_the_modes": {"lowest": 1.2, "middle": 0.6, "highest": 0.3}, "part_of_mean_expansion_by_third_of_the_modes_1e-6_per_K": {"lowest": 6.8, "middle": 2.5, "highest": 0.4}, "thermal_pressure_at_300_K_MPa_per_K": 1.9, "zero_point_swelling_percent_of_volume": 0.76, "volume_at_300_K_Å3_per_atom": 12.26, "density_at_300_K_g_per_cm3": 3.28, "static_bulk_modulus_GPa": 67, "bulk_modulus_at_0_K_GPa": 66, "bulk_modulus_at_300_K_GPa": 63, "heat_capacity_at_constant_pressure_at_300_K_J_per_K_mol_atoms": 16.6, "specific_heat_at_300_K_J_per_g_K": 0.688, "calculated_wavevectors": [{"at": "q = (0, 0, 1/2)", "percent_of_zone": 25.0, "modes_as_cm-1_and_gruneisen_parameter": [[61, 0.5], [61, 1.4], [72, 3.5], [78, 1.6], [107, 2.5], [115, 1.2], [125, 2.4], [132, 1.0], [145, 1.5], [146, -0.1], [152, 2.1], [154, 0.6], [172, 1.16], [185, 0.91], [185, 0.38], [192, 1.18], [192, 0.96], [194, 1.2], [199, 0.5], [203, 0.81], [213, 0.91], [215, 1.47], [237, 0.92], [258, 0.61], [277, 0.31], [283, 0.5], [298, 0.74], [307, 0.73], [342, 0.61], [352, 0.55], [361, 0.66], [372, 0.51], [380, 1.19], [382, 0.88], [392, 1.1], [403, 0.54], [419, 0.52], [429, 0.38], [487, 0.28], [489, 0.34], [513, 0.19], [536, 0.12], [536, 0.08], [543, 0.28], [560, 0.26], [570, 0.21], [577, 0.25], [590, 0.24], [606, 0.19], [612, 0.11], [732, 0.33], [752, 0.31], [935, 0.33], [990, 0.2], [1017, 0.25], [1024, 0.18], [1044, 0.27], [1048, 0.25], [1051, 0.32], [1054, 0.31], [1080, 0.37], [1088, 0.36], [1126, 0.12], [1157, 0.19], [1160, 0.42], [1175, 0.41]]}, {"at": "q = (0, 1/2, 1/2)", "percent_of_zone": 25.0, "modes_as_cm-1_and_gruneisen_parameter": [[47, -0.1], [103, 1.4], [103, 1.5], [109, 0.8], [112, 0.7], [132, 3.2], [137, 2.2], [143, 1.4], [148, 1.3], [149, 2.4], [165, 1.5], [171, 0.99], [173, 1.49], [177, 0.37], [183, 0.64], [192, 0.44], [192, 1.17], [200, 1.01], [219, 0.54], [228, 0.55], [232, 0.58], [235, 0.41], [251, 0.62], [254, 0.31], [258, 0.64], [264, 0.48], [285, 0.5], [291, 0.75], [323, 0.29], [336, 0.29], [357, 0.49], [362, 0.91], [380, 0.75], [386, 0.85], [391, 1.01], [392, 1.03], [416, 0.46], [430, 0.35], [491, 0.38], [492, 0.26], [520, 0.21], [529, 0.23], [541, 0.14], [542, 0.3], [566, 0.23], [574, 0.24], [586, 0.19], [586, 0.19], [601, 0.13], [601, 0.26], [737, 0.35], [750, 0.33], [936, 0.33], [943, 0.28], [1020, 0.25], [1025, 0.23], [1026, 0.24], [1049, 0.33], [1053, 0.32], [1054, 0.23], [1100, 0.28], [1105, 0.3], [1122, 0.16], [1140, 0.25], [1173, 0.34], [1214, 0.39]]}, {"at": "q = (1/2, 0, 1/2)", "percent_of_zone": 25.0, "modes_as_cm-1_and_gruneisen_parameter": [[75, 2.3], [81, 2.0], [93, 0.8], [104, 0.3], [110, 0.0], [116, 1.9], [118, 2.7], [131, 0.9], [141, 0.3], [142, 3.5], [148, 2.7], [155, 0.5], [158, 0.5], [176, 0.51], [179, 1.44], [188, 0.76], [188, 0.65], [202, 0.33], [216, 0.98], [221, 1.13], [232, 0.66], [246, 0.52], [256, 1.22], [267, 0.78], [278, 0.83], [289, 0.88], [303, 0.74], [306, 0.64], [333, 1.15], [340, 0.89], [350, 0.5], [353, 0.54], [372, 0.54], [376, 0.7], [384, 0.68], [399, 0.72], [420, 0.41], [425, 0.42], [484, 0.25], [487, 0.32], [516, 0.2], [528, 0.02], [536, 0.29], [541, 0.04], [559, 0.24], [572, 0.21], [582, 0.26], [589, 0.26], [607, 0.21], [619, 0.23], [734, 0.33], [750, 0.32], [948, 0.31], [953, 0.28], [1019, 0.27], [1023, 0.2], [1028, 0.28], [1035, 0.29], [1077, 0.34], [1080, 0.35], [1085, 0.26], [1087, 0.33], [1128, 0.16], [1152, 0.43], [1172, 0.18], [1180, 0.36]]}, {"at": "q = (1/2, 1/2, 1/2)", "percent_of_zone": 25.0, "modes_as_cm-1_and_gruneisen_parameter": [[62, 11.0], [88, 2.1], [95, 0.8], [114, 1.7], [116, 0.2], [119, 0.5], [137, 3.2], [142, 0.9], [145, 1.2], [159, 0.4], [167, 1.1], [173, 0.95], [178, 0.52], [182, 0.98], [191, 0.74], [203, 0.82], [211, 0.75], [218, 0.89], [223, 0.77], [228, 0.38], [232, 0.61], [236, 0.64], [257, 0.93], [263, 0.77], [269, 0.46], [272, 0.7], [289, 0.97], [290, 1.06], [325, 0.4], [329, 0.96], [334, 0.4], [349, 0.71], [376, 0.56], [379, 0.73], [386, 0.52], [391, 0.8], [426, 0.47], [428, 0.37], [484, 0.27], [493, 0.34], [512, 0.29], [524, 0.06], [542, 0.31], [547, 0.03], [562, 0.3], [568, 0.19], [584, 0.11], [585, 0.31], [608, 0.17], [610, 0.32], [730, 0.34], [757, 0.32], [934, 0.3], [940, 0.32], [1021, 0.24], [1024, 0.27], [1036, 0.26], [1037, 0.35], [1047, 0.23], [1052, 0.31], [1102, 0.23], [1119, 0.22], [1127, 0.22], [1153, 0.37], [1164, 0.29], [1210, 0.36]]}]}, "measured": ["Measured: volume 11.85 Å³/atom (diffraction)."], "ground_state": {"method": "r²SCAN+U", "program": "dft", "energy_above_hull_meV_per_atom": 26, "magnetic_order": "ferromagnetic", "kind_of_order_is_decided_in_this_method": false}, "notes_on_the_results": {"notes": ["As a check, a set that samples the zone more coarsely (one special wavevector, in a supercell of 44 atoms) gives a mean coefficient of 9.6 × 10⁻⁶/K and a mean Grüneisen parameter of 0.84, both at 300 K. In one direction the two sets' coefficients differ by up to 3.3 × 10⁻⁶/K. Both sets were chosen by the learned potential PET-OMat, which gives 9.5 × 10⁻⁶/K for the mean coefficient at 300 K, on a structure that the potential relaxed and DFT didn't.", "By 1300 K its length in one direction has changed by over 1.7%, beyond which this first-order theory isn't trusted. At face value, and if the crystal stays solid, its mean coefficient is 11.6 × 10⁻⁶/K at 1300 K, which isn't counted as a result.", "In the coarser set of wavevectors, the Grüneisen parameters of the groups of modes differ by up to 0.01, and their mean frequencies by up to 5%.", "Modes with a negative Grüneisen parameter cancel under 1% of what the rest adds to the mean coefficient. In the coarser set that share is 0%.", "In so low a symmetry the expansion's principal directions needn't be the cell's axes. That of the lowest coefficient lies at 41° to a, 62° to b and 73° to c, and that of the highest at 54° to a, 85° to b and 36° to c. At the rate that holds at 300 K, α changes by +0.11°, β changes by −1.05° and γ changes by −0.05° for each 1000 K.", "In DFT the crystal has no imaginary mode at the wavevectors that were calculated for these numbers, near the volume that zero-point motion gives it. It is stable throughout the zone in the learned potential PET-OMat, on a structure that the potential relaxed and DFT didn't.", "A separate calculation of its harmonic spectrum, by frozen waves, found no imaginary mode at its own wavevectors.", "The remaining notes are on the crystal's structure and ground state.", "Another structure of this formula, a measured one (COD 1534853) in space group P-1 too but with its atoms arranged differently, lies 10 meV per atom below the crystal.", "The magnetic order is undecided, since the lowest states are too close to rank with confidence."]}, "run_times": {"this_property": ["The learned potential PET-OMat, relaxation, and quasi-harmonic phonons in supercells (22-atom unit cell): 3.8 min on 16 vCPUs (AMD EPYC).", "r²SCAN+U single point, 2104 runs (spin-polarised): from 9 s (22 atoms, 96 k-points) to 6.7 min (44 atoms, 60 k-points) on 16 vCPUs, summing to 47 h.", "Together these used 755 vCPU-hours."]}}